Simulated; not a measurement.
{"formula": "ZnGaPS", "space_group": "R3m", "property": "band gap under pressure", "method": {"name": "r²SCAN, from cells of slightly less and more volume with the shape and atoms relaxed, at 0 K", "program": "dft", "known_error": "In our tests of r²SCAN on nine mostly stiff crystals without moments, the gap's dE/d ln V was on average 1.0 eV from the measured one and its dE/dP 7 meV per GPa, though a soft crystal's error per GPa can be many times that."}, "notes": ["The remaining notes are on the crystal's structure and ground state.", "The gap in r²SCAN is typically 20 to 30% too narrow, by our tests."], "caution": "Some of these results are doubtful; see the notes after them.", "values": {"gap_slope_with_pressure_meV_per_GPa": null, "gap_slope_with_log_volume_eV": null, "least_direct_gap_slope_with_log_volume_eV": null, "hydrostatic_bulk_modulus_GPa": 82.1}, "structure": {"cell": {"a": 3.834, "c": 18.836}, "sites": [["Zn", "3a", 0, 0, 0], ["Ga", "3a", 0, 0, 0.4972], ["P", "3a", 0, 0, 0.1242], ["S", "3a", 0, 0, 0.6218]], "relaxed_in": "r²SCAN", "starting_structure": "a calculated one from the Materials Project"}, "ground_state": {"method": "r²SCAN", "program": "dft", "energy_above_hull_meV_per_atom": 25, "band_gap_eV": 2.28, "magnetic_order": "none"}, "notes_on_the_results": {"notes": ["With 2% less and more volume (steps of 0.02 in ln V), and the shape and atoms relaxed, the pressure changes by +1.71 and −1.57 GPa, which is a bulk modulus of 82.1 GPa. Each 1% of volume changes a by 0.34% and c by 0.33%.", "The r²SCAN gap changes by +4 meV when squeezed and by −25 meV when stretched. Those make no single slope. The squeezed side alone gives a dE/d ln V of −0.18 eV and the stretched side −1.25, and neither counts as a result.", "The least direct gap changes by +92 meV when squeezed and by −105 meV when stretched. Those make no single slope. The squeezed side alone gives a dE/d ln V of −4.60 eV and the stretched side −5.24, and neither counts as a result."]}, "run_times": {"this_property": ["r²SCAN relaxation in a fixed cell, 5 runs (4 atoms, 500 k-points): from 5 s (2 steps) to 9 s (4 steps) on 4 vCPUs (AMD EPYC), summing to 33 s.", "r²SCAN single point with band energies, 3 runs (4 atoms, 108 k-points, bands at 35 k-points): 5 to 6 s each on 4 vCPUs (AMD EPYC), summing to 16 s.", "Together these used 3.3 vCPU-minutes."]}}